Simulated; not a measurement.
{"formula": "NdHg2", "space_group": "P6/mmm", "property": "optical response and colour of a metal", "method": {"name": "r²SCAN", "program": "our DFT code", "known_error": "In our tests on 21 metals, its reflectance near 633 nm missed the measured one by 4 percentage points in the median, but by 19 to 28 in copper, TiN and AuAl₂, and in an earlier test by 38 in VN."}, "notes": ["The spectrum is that of independent particles, without local fields or spin–orbit coupling. The free electrons' damping isn't calculated, but taken as 0.1 eV. The transitions between bands are smeared by 0.1 eV, and their lifetimes, which would smooth peaks and dips, are left out.", "A reflectance is a flat surface's at normal incidence, and the colour is that of its mirror reflection in daylight. They and ε are means over polarisations. The film is free-standing and has that mean ε, and the sunlight is AM1.5G. The sphere is far smaller than the wavelength, and a value for a range is a mean over photon energy. The dip is the lowest clear local minimum from 390 to 750 nm, and its place is only rough.", "The 4f electrons of Nd are held in the core, so every transition from or to them is missing.", "The lowest plasmon is taken as the first energy at which ε₁ rises through zero with an ε₂ under 2, or under 5 if that zero is sharp. The strongest peak of energy loss can lie far higher.", "The remaining notes are on the crystal's structure and ground state.", "A measured crystal that otherwise matches it is reported with a distortion to a lower symmetry, which the calculated one lacks.", "Nd is calculated as trivalent, with its 4f electrons held in the core, so their moment and levels are left out. Its PAW file is pslibrary's, regenerated with an added f projector that was set by agreement with VASP.", "The ground state's values with spin–orbit coupling are our DFT code's without it, plus the changes that VASP finds in r²SCAN, since our DFT code can't add it with our PAW files that hold 4f electrons in the core."], "structure": {"cell": {"a": 4.952, "c": 3.577}, "sites": [["Nd", "1a", 0, 0, 0], ["Hg", "2d", "1/3", "2/3", 0.5]], "relaxed_in": "r²SCAN", "starting_structure": "a measured one from the Crystallography Open Database"}, "values": {"unscreened_plasma_energy_of_free_electrons_eV": 5.13, "least_unscreened_plasma_energy_over_polarisations_eV": 4.42, "polarisation_of_plasmon_and_onset": "along c", "lowest_plasmon_eV": 6.86, "interband_onset_eV": null, "reflectance_percent": {"450 nm": 48, "550 nm": 53, "633 nm": 59, "650 nm": 59}, "permittivity_at_633_nm": {"ε1": -4.3, "ε2": 20}, "dip_in_reflectance": {"wavelength_nm": 470, "reflectance_percent": 47}, "interband_ε2": {"0.5 eV": 23, "0.75 eV": 27, "1 eV": 30, "1.25 eV": 24, "1.5 eV": 17, "2 eV": 19, "3 eV": 16, "5 eV": 5.9}, "plasmonic_quality_−ε1/ε2_at_633_nm": 0.21, "colour_CIELAB": {"L*": 78, "a*": 3, "b*": 5, "C*": 6}, "sunlight_absorbed_by_an_opaque_piece_percent": 41, "daylight_through_a_10_nm_film_percent": 27, "width_of_hyperbolic_range_eV": 0.0, "absorption_of_a_small_sphere_in_water_um2_per_um3": {"400 to 700 nm": 16, "700 to 1350 nm": 5.9}, "mean_interband_ε2_from_800_to_2500_nm": 25}, "ground_state": {"method": "r²SCAN", "program": "our DFT code", "energy_above_hull_meV_per_atom": 0, "magnetic_order_without_4f_moments": "none"}, "notes_on_the_results": {"notes": ["The free electrons' plasma energy is 5.13 eV (4.4 across c and 6.3 along c). The plasmon is given for light polarised along c, where the crystal conducts best. With the transitions between bands, the lowest plasmon lies at 6.86 eV, where that polarisation's ε₁ rises through zero and ε₂, with the free electrons' part, is 1.9. By axis, the lowest plasmons are: none under 8 eV (a zero at 0.80 eV is too damped) across c and 6.86 eV along c.", "Up to 8 eV, the mean ε₂ of the transitions between bands has local peaks of 30 at 1.0 eV, 23 at 1.8 eV and 16 at 3.0 eV. For light polarised along c, the ε₂ of the transitions between bands is already over 1 at 0.3 eV, the lowest energy that is looked at, so no onset is given. A clear window, in which it stays under 1 just above the plasmon, is looked for only where the plasmon lies under 5 eV.", "The absorption of a small sphere of it in water has no strong, clear peak between 0.5 and 5 eV, but rises to 80 μm² per μm³ by 5 eV. The sphere's plasmon needs ε₁ near −3.5 and a small ε₂.", "From 6.86 eV to 8 eV, the highest that is looked at, ε₁ is negative for one polarisation and positive for another, and that is the widest of several such stretches. But to count as hyperbolic it has to be larger in size than ε₂ in both, and no such range is 0.05 eV wide. Within that stretch it comes nearest at 7.84 eV, where ε is −0.90 + 2.2i across c and 1.2 + 2.7i along c.", "The remaining notes are on the crystal's structure and ground state.", "The crystal's relaxation began in space group P-3m1 with 3 atoms in the primitive cell, and ended within 0.03 Å of the higher symmetry of space group P6/mmm."]}, "run_times": {"this_property": ["Our DFT code, r²SCAN single point with independent-particle optics (3 atoms, 900 k-points, 27 empty bands): 3.9 min on 4 vCPUs (AMD EPYC)."]}}